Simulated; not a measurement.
{"formula": "Sr10Al4Si6O", "space_group": "Immm", "property": "surface energy and work function", "of": {"face": "(0 1 1)", "termination": "half a plane of SrO, with Si at 0.52 Å beneath it as cut"}, "method": {"name": "r²SCAN on a slab", "program": "dft", "known_error": "In our r²SCAN tests, work functions were 0.2 eV too low on average and up to 0.7 (37 faces of 16 crystals), and five elements' mean surface energies within 21% of measurement; compounds' are untested."}, "notes": ["The surface stress is rough: in our test on one face of a metal, it went from 0.8 to 1.9 N/m with the mesh and the thickness.", "The cut leaves half of one plane on each side, and a face that ends in a whole plane can have very different values.", "The slab is bare and stoichiometric. A learned potential (PET-OMat) chose its cut and starting positions, from which r²SCAN relaxed it. A reconstruction may have been missed, and no other thickness was tried."], "values": {"surface_energy_J_per_m2": 0.81, "work_function_eV": 2.9, "tensile_surface_stress_averaged_over_directions_N_per_m": 0.6, "outer_atoms_move_out_from_slab_middle_A": {"Sr": 0.05, "O": -0.45}}, "structure": {"cell": {"a": 4.828, "b": 13.347, "c": 18.452}, "sites": [["Sr", "2a", 0, 0, 0], ["Sr", "2c", 0.5, 0.5, 0], ["Sr", "4g", 0, 0.3137, 0], ["Sr", "4j", 0.5, 0, 0.3451], ["Sr", "8l", 0, 0.1622, 0.1936], ["Al", "8l", 0, 0.3427, 0.4293], ["Si", "4j", 0.5, 0, 0.1456], ["Si", "8l", 0, 0.179, 0.3687], ["O", "2d", 0.5, 0, 0.5]], "relaxed_in": "r²SCAN", "starting_structure": "a calculated one from the Materials Project", "slab": {"atoms": 42, "thickness_A": 10.8, "surface_cell": {"a": 4.83, "b": 22.77, "gamma": 90.0}}}, "ground_state": {"method": "r²SCAN", "program": "dft", "energy_above_hull_meV_per_atom": 11, "magnetic_order": "none"}, "notes_on_the_results": {"notes": ["The cut breaks 14.6 Sr–Si (3.24 to 3.42 Å), 10.9 Sr–Sr (3.47 to 3.96 Å) and 3.6 Sr–O (2.49 to 2.86 Å) bonds per nm², for the two new faces together.", "Another cut of this face gives 0.82 J/m², as the mean of its two sides."]}, "run_times": {"this_property": ["The learned potential PET-OMat, first guess at the structure, which DFT may not use (21 atoms): 8 s on 4 vCPUs (Intel Xeon).", "The learned potential PET-OMat, screening and relaxations of candidate slabs, 3 runs (at most 112 atoms): from 41 s (1 face) to 3.2 min (15 faces) on 16 vCPUs, summing to 5.0 min.", "r²SCAN relaxation in a fixed cell, 4 runs (cell with vacuum): from 43 s (21 atoms, 32 k-points, 5 steps) to 2.0 min (105 atoms, 6 k-points, 6 steps) on 16 vCPUs (AMD EPYC), summing to 4.6 min.", "r²SCAN single point, 8 runs: from 49 s (21 atoms, 60 k-points, cell with vacuum) to 2.9 min (42 atoms, 216 k-points) on 16 vCPUs (AMD EPYC), summing to 12 min.", "Together these used 5.8 vCPU-hours.", "These runs were for 4 cuts of its faces together."]}}